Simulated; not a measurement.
{"formula": "Cr2Te2IBr", "space_group": "Pmm2", "property": "relaxed structure and formation energy", "method": {"name": "r²SCAN+rVV10", "program": "dft", "known_error": "On layered crystals in our tests, it missed measured formation enthalpies by 0.08 eV per atom and volumes by 1.9% on average. Its competing phases and elements may have used any of our builds. Put on one zero, their energies agreed within 0.13 meV per atom in nine of ten, but about one magnetic run in fifty ended in another state."}, "notes": ["A learned potential took the relaxation's first steps, and DFT finished it. No distortion of lower symmetry was looked for, except any that an order of spins or orbitals brings, so the crystal may be unstable against one.", "The values with spin–orbit coupling rest on a further run, with no atom moved and the spins started along c. All the others leave it out.", "The hull is built from a list of measured and predicted phases of these elements, in the same method. Most of those were relaxed by a learned potential and then loosely by DFT, which in a few left the potential's cell as it was.", "In our tests the cohesive energies of 22 transition metals missed by 0.4 eV per atom on average, and a compound carries its elements' errors in proportion.", "The states at the Fermi level are averaged over about 0.1 eV.", "A label such as Cr1 counts that element's sites, in the structure's order.", "Our list of phases has no other structure of this formula, so none was compared.", "Without a U, r²SCAN+rVV10 can turn an insulating oxide or halide with moments into a metal.", "r²SCAN+rVV10 can give a metal moments that are too large, or that the real one lacks, and can choose the wrong order.", "r²SCAN's large moments on Cr made several metals' volumes over 5% too large in our tests."], "caution": "Some of these results are doubtful; see the notes after them.", "structure": {"cell": {"a": 3.829, "b": 5.47, "c": 8.085}, "sites": [["Cr", "1a", 0, 0, 0], ["Cr", "1d", 0.5, 0.5, 0.2906], ["Te", "1b", 0, 0.5, 0.0525], ["Te", "1c", 0.5, 0, 0.2393], ["I", "1b", 0, 0.5, 0.5278], ["Br", "1c", 0.5, 0, 0.7911]], "relaxed_in": "r²SCAN+rVV10", "before_relaxation": {"source": "a calculated one, made by putting other elements into a structure from the Materials Project or the Crystallography Open Database and relaxing it with the learned potential PET-OMat", "space_group": "Pmm2", "cell": {"a": 3.865, "b": 5.462, "c": 9.098}, "sites": [["Cr", "1a", 0, 0, 0], ["Cr", "1d", 0.5, 0.5, 0.2659], ["Te", "1b", 0, 0.5, 0.0549], ["Te", "1c", 0.5, 0, 0.2101], ["I", "1b", 0, 0.5, 0.4764], ["Br", "1c", 0.5, 0, 0.8136]]}}, "values": {"formation_energy_eV_per_atom": -0.617, "energy_above_hull_meV_per_atom": 24, "cohesive_energy_eV_per_atom": 3.19, "band_gap_eV": 0.0, "states_at_fermi_level_per_eV_per_atom": 0.17, "unenhanced_sommerfeld_coefficient_mJ_per_K2_per_mol_of_atoms": 0.39, "density_g_per_cm3": 5.55, "volume_Å3_per_atom": 28.23, "magnetic_order": "ferromagnetic", "kind_of_order_is_decided_in_this_method": false, "net_moment_μB_per_formula_unit": 6.1, "formation_energy_with_spin_orbit_eV_per_atom": -0.611, "band_gap_with_spin_orbit_eV": 0.0, "states_at_fermi_level_with_spin_orbit_per_eV_per_atom": 0.18, "dimensions_of_bonding": 2, "is_polar": true, "nearest_neighbours_Å": {"Cr–Br": 2.55, "Cr–I": 2.71, "Cr–Te": 2.72}, "neighbours": {"Cr1": "2 Br at 2.55 Å and 4 Te (2 at 2.72 and 2 at 2.77 Å) [CrBr₂Te₄ octahedron, angles 84 to 97°]", "Cr2": "2 I at 2.71 Å and 4 Te (2 at 2.72 and 2 at 2.77 Å) [CrI₂Te₄ octahedron, angles 84 to 96°]", "Te1": "4 Cr (2 at 2.72 and 2 at 2.77 Å)", "Te2": "4 Cr (2 at 2.72 and 2 at 2.77 Å)", "I": "2 Cr at 2.71 Å (90° apart)", "Br": "2 Cr at 2.55 Å (97° apart)"}, "shortest_distances_of_other_pairs_Å": {"Cr–Cr": 3.83}, "lowest_mixture_of_other_formulas": [{"formula": "CrTeBr", "space_group": "P3m1", "share_of_atoms": 0.5, "formation_energy_eV_per_atom": -0.739, "structure_is_from": "Alexandria"}, {"formula": "CrTeI", "space_group": "F-43m", "share_of_atoms": 0.5, "formation_energy_eV_per_atom": -0.544, "structure_is_from": "our own calculations"}], "energy_above_that_mixture_meV_per_atom": 24}, "notes_on_the_results": {"notes": ["The crystal's relaxation moved far from the starting structure.", "Through its 4 Te and 2 Br, Cr1 shares edges with 6 Cr, and corners with 2 Cr (Cr–Te–Cr 162°). Through its 4 Te and 2 I, Cr2 shares edges with 6 Cr, and corners with 2 Cr (Cr–Te–Cr 163°).", "The strongest bonds, judged by their lengths, form layers, and the shortest contact between those is I–Br at 3.96 Å.", "The formation energy is relative to antiferromagnetic bcc Cr, trigonal Te, solid I₂ and solid Br₂.", "The magnetic order is undecided, since the lowest states are too close to rank with confidence.", "It has no gap, as the valence and conduction bands overlap, by at least 0.43 eV.", "With spin–orbit coupling it has no gap, as the valence and conduction bands, of both spins together, overlap by at least 0.30 eV. Without it there is none, as they overlap by at least 0.28 eV. The two overlaps come from different k-points, so a change in them needn't all be the coupling's."]}, "run_times": {"relaxation_and_ground_state": ["r²SCAN+rVV10 single point, 11 runs (6 atoms, spin-polarised): from 12 s (48 k-points) to 23 s (256 k-points, light settings) on 4 vCPUs (AMD EPYC), summing to 3.7 min.", "r²SCAN+rVV10 single point, 11 runs (spin-polarised, light settings): from 9 s (12 atoms, 90 k-points) to 26 s (24 atoms, 64 k-points) on 16 vCPUs (AMD EPYC), summing to 2.6 min.", "r²SCAN+rVV10 relaxation, 5 runs (spin-polarised): from 10 s (6 atoms, 210 k-points, 2 steps) to 39 s (12 atoms, 280 k-points, 4 steps) on 16 vCPUs (AMD EPYC), summing to 2.2 min.", "r²SCAN+rVV10 single point with band energies, 4 runs (6 atoms, 560 k-points, spin-polarised): from 14 s (bands at 18 k-points) to 41 s (bands at 730 k-points) on 16 vCPUs (AMD EPYC), summing to 1.7 min.", "r²SCAN+rVV10 single point with density of states (6 atoms, 108 k-points, 864-point k-mesh for the density of states, spin-polarised): 13 s on 16 vCPUs (AMD EPYC).", "r²SCAN+rVV10+SOC single point with density of states (6 atoms, 108 k-points, 864-point k-mesh for the density of states): 26 s on 16 vCPUs (AMD EPYC).", "r²SCAN+rVV10+SOC single point with band energies (6 atoms, 108 k-points, bands at 20 k-points): 15 s on 16 vCPUs (AMD EPYC).", "Together these used 2.2 vCPU-hours."]}}